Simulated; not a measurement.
{"material": "Au(111) on MoO₃(100) (molybdite structure)", "family": "metal films on oxides and halides", "design": {"metal": "Au(111)", "substrate": "MoO3(100)"}, "interface": "Au(111) on MoO₃(100) (molybdite structure)", "metal_structure": "fcc", "model": "A clean film on a clean face, at 0 K. It is strained to a common cell with at least six of its atoms to a layer, and never to a smaller one or a multiple of that, even where the two lattices match, so it usually meets the face at many different sites. The work of adhesion is the work to part them, or twice the metal's surface energy if that is less. The contact angle follows from it by the Young–Dupré equation.", "method": "r²SCAN+rVV10 with PAW at 450 eV, in the DFT code. The learned potential PET-MAD searched for the face's reconstruction and the film's placing, and DFT relaxed the lowest that it found, with the ceramic's lower half held and the film's outer layers rigid. There is no dipole correction. Each material's crystal and surface energy, and an insulator's band edges, were calculated once beforehand, and aren't among this design's timed runs.", "check_against_measurements": {"summary": "The work of adhesion was compared with published wetting, mostly read at second hand (Harding 1970, Ogino 1973, Li 1992, Gladkikh 2015, and others). Nearly all is of liquid drops, whose works were divided by 0.78, the median ratio of the liquids' measured tensions to the calculated surface energies. On 46 pairs, changes were 0.73 J/m² off, against 0.84 for predicting none, but changes of substrate alone were no better than predicting none, and Fe, Co and Ni on silica came out about 1 J/m² too low. So the least change is supported only for a change of metal. A single contact angle, fitted to all pairs, does better, at 0.60. Pairs that reacted in the laboratory were left out, though some are allowed here, such as Ti on MgO. The angle was not scored, and the height and the barrier are unchecked. Three pairs that were found later, on Y₂O₃ and BaTiO₃, were missed by 0.4 to 0.6 J/m², and leave those figures nearly as they are. Only 16 of the listed crystals were compared, so the rest are unchecked, as are films of Sb, Bi and compounds.", "properties": {"work of adhesion": {"bar": "missed, with an error in a change of 0.73 J/m² where at most 0.45 was allowed, and 73% of signs right where 80% were needed", "least_change_taken_as_resolved": "0.8 J/m²"}}, "failed": {"a work of adhesion's change between two substrates": "an error in a change of 0.68 J/m², against a bar of 0.45 and 0.60 for predicting no change"}}, "warnings": ["A barrier below about 1 eV may be no barrier at all, since r²SCAN's Fermi level stops near its own conduction edge, which lies up to 0.8 eV below HSE06's.", "There is no Hubbard U, and no spin unless the metal is a magnet, so electrons that pass to the oxide's cations are poorly described."], "work_of_adhesion_J_per_m2": 0.4, "work_to_part_J_per_m2": 0.4, "work_to_part_before_sides_relax_J_per_m2": 0.44, "work_to_part_by_PET_MAD_J_per_m2": 0.18, "given_back_as_sides_relax_J_per_m2": {"film": 0.0, "ceramic": 0.04}, "contact_angle_degrees": 132, "metal_surface_energy_J_per_m2": 1.22, "ceramic_surface_energy_mean_of_both_faces_J_per_m2": 0.21, "first_layer_above_highest_ceramic_atom_angstrom": 2.65, "first_layer_to_nearest_ceramic_atom": {"Au–O": {"least_angstrom": 2.67, "mean_angstrom": 3.05, "film_atoms": 12, "film_atoms_near_the_least": 6, "near_means_within_angstrom": 0.35}, "Au–Mo": {"least_angstrom": 4.34, "mean_angstrom": 4.59, "film_atoms": 12, "film_atoms_near_the_least": 9, "near_means_within_angstrom": 0.35}}, "in_the_top_angstrom_of_a_cell_of_the_bare_face": "1 O", "area_angstrom2": 86.1, "film_principal_strains": [0.0303, -0.0429], "angle_as_laid_between_film_shortest_in_plane_bond_and_face_shortest_repeat_degrees": 28.0, "k_mesh": [3, 3, 1], "electron_barrier_with_HSE06_edges_eV": 0.41, "ceramic_HSE06_gap_on_its_mesh_eV": 3.27, "barrier_range_over_the_middle_atoms_eV": 0.31, "barrier_definition": "The bulk's HSE06 conduction edge, lined up on the electrostatic potential at the slab's middle atoms, less the slab's r²SCAN+rVV10 Fermi level. The range is the span of those atoms' line-ups. That span is between single sites of a thin, relaxed slab, and isn't the mean's error. In 173 test designs the innermost atoms alone moved the mean by at most about 0.25 eV.", "bulk_HSE06_and_r2SCAN_edges_seconds_on_16_CPUs": 131, "crystals": ["MoO₃ is indexed in Pnma, with a = 13.792 Å, b = 3.677 Å, c = 3.905 Å, as DFT relaxed it."], "structure_relaxed_by_PET_MAD": {"cell_angstrom": [[7.353, 3.905, 0.0], [-7.353, 7.81, 0.0], [0.0, 0.0, 34.222]], "elements": ["O", "O", "O", "O", "O", "O", "Mo", "Mo", "Mo", "Mo", "Mo", "Mo", "O", "O", "O", "O", "O", "O", "O", "O", "O", "O", "O", "O", "O", "O", "O", "O", "O", "O", "O", "O", "O", "O", "O", "O", "Mo", "Mo", "Mo", "Mo", "Mo", "Mo", "O", "O", "O", "O", "O", "O", "O", "O", "O", "O", "O", "O", "Mo", "Mo", "Mo", "Mo", "Mo", "Mo", "O", "O", "O", "O", "O", "O", "O", "O", "O", "O", "O", "O", "O", "O", "O", "O", "O", "O", "O", "O", "O", "O", "O", "O", "Mo", "Mo", "Mo", "Mo", "Mo", "Mo", "O", "O", "O", "O", "O", "O", "Au", "Au", "Au", "Au", "Au", "Au", "Au", "Au", "Au", "Au", "Au", "Au", "Au", "Au", "Au", "Au", "Au", "Au", "Au", "Au", "Au", "Au", "Au", "Au", "Au", "Au", "Au", "Au", "Au", "Au", "Au", "Au", "Au", "Au", "Au", "Au", "Au", "Au", "Au", "Au", "Au", "Au", "Au", "Au", "Au", "Au", "Au", "Au"], "positions_angstrom": [[-0.921, 5.991, 5.5], [-0.921, 9.896, 5.5], [2.755, 2.086, 5.5], [2.755, 5.991, 5.5], [-4.598, 5.991, 5.5], [-0.921, 2.086, 5.5], [-0.921, 6.155, 7.159], [-0.921, 10.06, 7.159], [2.756, 2.25, 7.159], [2.756, 6.155, 7.159], [-4.598, 6.155, 7.159], [-0.921, 2.25, 7.159], [-0.921, 3.985, 7.38], [-0.921, 7.89, 7.38], [-4.598, 7.89, 7.38], [2.755, 3.985, 7.38], [2.755, 7.89, 7.38], [6.432, 3.985, 7.38], [-2.76, 5.856, 7.696], [-2.76, 9.761, 7.696], [0.917, 1.951, 7.696], [0.917, 5.856, 7.696], [0.917, 9.761, 7.696], [4.594, 5.856, 7.696], [-0.921, 5.858, 9.528], [-0.921, 9.764, 9.528], [2.756, 1.953, 9.528], [2.756, 5.858, 9.528], [-4.597, 5.858, 9.528], [-0.921, 1.953, 9.528], [-2.759, 7.731, 9.838], [4.594, 3.826, 9.838], [0.918, 3.826, 9.838], [0.918, 7.731, 9.838], [-6.436, 7.731, 9.838], [-2.759, 3.826, 9.838], [-2.759, 5.555, 10.062], [-2.759, 9.46, 10.062], [0.918, 1.65, 10.062], [0.918, 5.555, 10.062], [0.918, 9.46, 10.062], [4.594, 5.555, 10.062], [-2.758, 5.723, 11.723], [-2.758, 9.628, 11.723], [0.919, 1.818, 11.723], [0.919, 5.723, 11.723], [0.919, 9.628, 11.723], [4.596, 5.723, 11.723], [-0.921, 7.675, 12.554], [6.431, 3.771, 12.556], [2.759, 3.77, 12.554], [2.757, 7.675, 12.554], [-4.597, 7.675, 12.554], [-0.922, 3.768, 12.554], [-0.922, 7.509, 14.21], [6.432, 3.604, 14.212], [2.754, 3.604, 14.21], [2.755, 7.509, 14.21], [-4.599, 7.509, 14.211], [-0.922, 3.604, 14.211], [-0.921, 5.773, 14.444], [-0.921, 9.679, 14.445], [2.758, 1.868, 14.443], [2.756, 5.774, 14.444], [-4.597, 5.773, 14.444], [-0.921, 1.868, 14.446], [-2.759, 3.892, 14.789], [-2.76, 7.797, 14.788], [-6.436, 7.798, 14.788], [0.917, 3.891, 14.784], [0.917, 7.798, 14.785], [4.594, 3.894, 14.792], [-0.921, 7.79, 16.605], [6.433, 3.887, 16.607], [2.756, 3.886, 16.601], [2.756, 7.791, 16.605], [-4.598, 7.79, 16.607], [-0.92, 3.884, 16.61], [-2.758, 5.914, 16.932], [-2.76, 9.816, 16.92], [0.919, 2.007, 16.938], [0.917, 5.913, 16.92], [0.917, 9.816, 16.932], [4.593, 5.911, 16.938], [-2.76, 4.184, 17.115], [-2.76, 8.088, 17.111], [-6.436, 8.087, 17.118], [0.919, 4.184, 17.115], [0.917, 8.086, 17.115], [4.592, 4.181, 17.111], [-2.762, 3.996, 18.8], [-2.757, 7.907, 18.799], [-6.433, 7.892, 18.802], [0.937, 4.005, 18.801], [0.921, 7.893, 18.8], [4.589, 3.977, 18.796], [4.439, 6.595, 21.456], [6.89, 7.897, 21.467], [4.449, 9.531, 21.453], [2.002, 11.152, 21.463], [6.9, 4.976, 21.466], [9.339, 9.208, 21.46], [6.901, 10.824, 21.462], [4.449, 12.466, 21.433], [9.348, 6.273, 21.471], [1.999, 8.229, 21.458], [6.907, 13.758, 21.471], [11.795, 7.581, 21.433], [5.241, 5.122, 23.91], [7.694, 6.426, 23.928], [5.242, 8.054, 23.923], [2.79, 9.678, 23.914], [0.339, 11.308, 23.928], [10.147, 7.728, 23.913], [7.693, 9.354, 23.925], [5.24, 10.987, 23.913], [2.794, 12.606, 23.914], [10.144, 10.657, 23.916], [7.692, 12.283, 23.927], [5.236, 13.914, 23.897], [6.047, 3.635, 26.355], [8.498, 4.936, 26.355], [6.047, 6.564, 26.355], [3.596, 8.191, 26.355], [1.145, 9.818, 26.355], [10.949, 6.238, 26.355], [8.498, 7.865, 26.355], [6.047, 9.492, 26.355], [3.596, 11.12, 26.355], [10.949, 9.167, 26.355], [8.498, 10.794, 26.355], [6.047, 12.421, 26.355], [4.413, 6.672, 28.722], [6.864, 7.974, 28.722], [4.413, 9.601, 28.722], [1.962, 11.228, 28.722], [6.864, 5.045, 28.722], [9.315, 9.276, 28.722], [6.864, 10.903, 28.722], [4.413, 12.53, 28.722], [9.315, 6.347, 28.722], [1.962, 8.299, 28.722], [6.864, 13.832, 28.722], [11.766, 7.648, 28.722]]}, "structure_relaxed_by_DFT": {"cell_angstrom": [[7.353, 3.905, 0.0], [-7.353, 7.81, 0.0], [0.0, 0.0, 34.222]], "elements": ["O", "O", "O", "O", "O", "O", "Mo", "Mo", "Mo", "Mo", "Mo", "Mo", "O", "O", "O", "O", "O", "O", "O", "O", "O", "O", "O", "O", "O", "O", "O", "O", "O", "O", "O", "O", "O", "O", "O", "O", "Mo", "Mo", "Mo", "Mo", "Mo", "Mo", "O", "O", "O", "O", "O", "O", "O", "O", "O", "O", "O", "O", "Mo", "Mo", "Mo", "Mo", "Mo", "Mo", "O", "O", "O", "O", "O", "O", "O", "O", "O", "O", "O", "O", "O", "O", "O", "O", "O", "O", "O", "O", "O", "O", "O", "O", "Mo", "Mo", "Mo", "Mo", "Mo", "Mo", "O", "O", "O", "O", "O", "O", "Au", "Au", "Au", "Au", "Au", "Au", "Au", "Au", "Au", "Au", "Au", "Au", "Au", "Au", "Au", "Au", "Au", "Au", "Au", "Au", "Au", "Au", "Au", "Au", "Au", "Au", "Au", "Au", "Au", "Au", "Au", "Au", "Au", "Au", "Au", "Au", "Au", "Au", "Au", "Au", "Au", "Au", "Au", "Au", "Au", "Au", "Au", "Au"], "positions_angstrom": [[-0.921, 5.991, 5.5], [-0.921, 9.896, 5.5], [2.755, 2.086, 5.5], [2.755, 5.991, 5.5], [-4.598, 5.991, 5.5], [-0.921, 2.086, 5.5], [-0.921, 6.155, 7.159], [-0.921, 10.06, 7.159], [2.756, 2.25, 7.159], [2.756, 6.155, 7.159], [-4.598, 6.155, 7.159], [-0.921, 2.25, 7.159], [-0.921, 3.985, 7.38], [-0.921, 7.89, 7.38], [-4.598, 7.89, 7.38], [2.755, 3.985, 7.38], [2.755, 7.89, 7.38], [6.432, 3.985, 7.38], [-2.76, 5.856, 7.696], [-2.76, 9.761, 7.696], [0.917, 1.951, 7.696], [0.917, 5.856, 7.696], [0.917, 9.761, 7.696], [4.594, 5.856, 7.696], [-0.921, 5.858, 9.528], [-0.921, 9.764, 9.528], [2.756, 1.953, 9.528], [2.756, 5.858, 9.528], [-4.597, 5.858, 9.528], [-0.921, 1.953, 9.528], [-2.759, 7.731, 9.838], [4.594, 3.826, 9.838], [0.918, 3.826, 9.838], [0.918, 7.731, 9.838], [-6.436, 7.731, 9.838], [-2.759, 3.826, 9.838], [-2.759, 5.555, 10.062], [-2.759, 9.46, 10.062], [0.918, 1.65, 10.062], [0.918, 5.555, 10.062], [0.918, 9.46, 10.062], [4.594, 5.555, 10.062], [-2.758, 5.723, 11.723], [-2.758, 9.628, 11.723], [0.919, 1.818, 11.723], [0.919, 5.723, 11.723], [0.919, 9.628, 11.723], [4.596, 5.723, 11.723], [-0.922, 7.681, 12.554], [6.43, 3.776, 12.556], [2.758, 3.776, 12.555], [2.756, 7.682, 12.554], [-4.596, 7.682, 12.554], [-0.922, 3.776, 12.554], [-0.922, 7.529, 14.215], [6.432, 3.624, 14.216], [2.755, 3.624, 14.216], [2.755, 7.529, 14.214], [-4.598, 7.53, 14.215], [-0.922, 3.624, 14.214], [-0.922, 5.787, 14.438], [-0.922, 9.692, 14.439], [2.756, 1.882, 14.439], [2.755, 5.787, 14.438], [-4.598, 5.788, 14.438], [-0.923, 1.882, 14.438], [-2.76, 3.896, 14.779], [-2.76, 7.801, 14.781], [-6.437, 7.802, 14.778], [0.916, 3.896, 14.778], [0.916, 7.802, 14.779], [4.593, 3.897, 14.786], [-0.922, 7.833, 16.601], [6.431, 3.928, 16.597], [2.754, 3.928, 16.596], [2.756, 7.834, 16.592], [-4.598, 7.834, 16.595], [-0.923, 3.929, 16.595], [-2.761, 5.934, 16.944], [-2.76, 9.835, 16.933], [0.916, 2.027, 16.942], [0.916, 5.933, 16.938], [0.917, 9.837, 16.932], [4.592, 5.93, 16.946], [-2.761, 4.185, 17.125], [-2.76, 8.089, 17.126], [-6.436, 8.088, 17.125], [0.915, 4.184, 17.125], [0.918, 8.089, 17.124], [4.592, 4.182, 17.122], [-2.763, 4.015, 18.803], [-2.766, 7.931, 18.808], [-6.435, 7.917, 18.803], [0.913, 4.017, 18.803], [0.931, 7.925, 18.802], [4.589, 4.001, 18.802], [4.479, 6.579, 21.455], [6.929, 7.885, 21.467], [4.475, 9.514, 21.456], [2.03, 11.127, 21.458], [6.932, 4.969, 21.467], [9.381, 9.196, 21.465], [6.926, 10.8, 21.469], [4.477, 12.449, 21.442], [9.384, 6.252, 21.461], [2.027, 8.213, 21.456], [6.929, 13.742, 21.468], [11.833, 7.561, 21.444], [5.249, 5.123, 23.848], [7.704, 6.424, 23.856], [5.251, 8.052, 23.855], [2.797, 9.676, 23.848], [0.346, 11.304, 23.856], [10.156, 7.725, 23.846], [7.702, 9.351, 23.858], [5.246, 10.983, 23.849], [2.8, 12.602, 23.846], [10.153, 10.656, 23.849], [7.699, 12.28, 23.856], [5.244, 13.911, 23.839], [6.024, 3.64, 26.213], [8.475, 4.942, 26.213], [6.024, 6.569, 26.213], [3.573, 8.196, 26.213], [1.122, 9.823, 26.213], [10.926, 6.244, 26.213], [8.475, 7.871, 26.213], [6.024, 9.498, 26.213], [3.573, 11.125, 26.213], [10.926, 9.172, 26.213], [8.475, 10.8, 26.213], [6.024, 12.427, 26.213], [4.39, 6.678, 28.58], [6.841, 7.979, 28.58], [4.39, 9.606, 28.58], [1.939, 11.234, 28.58], [6.841, 5.05, 28.58], [9.292, 9.281, 28.58], [6.841, 10.908, 28.58], [4.39, 12.535, 28.58], [9.292, 6.352, 28.58], [1.939, 8.305, 28.58], [6.841, 13.837, 28.58], [11.743, 7.654, 28.58]]}, "run_times": ["search of a film's placings with PET-MAD (144 atoms): 116 s on 16 vCPUs (AMD EPYC).", "r²SCAN+rVV10 relaxation of a slab, 5 runs (48 to 144 atoms): 52 to 532 s each on 16 vCPUs (AMD EPYC, Intel Xeon).", "r²SCAN+rVV10 levels of a slab (144 atoms): 108 s on 16 vCPUs (AMD EPYC)."]}